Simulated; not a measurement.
{"formula": "RbPdThS3", "space_group": "P2_1/m", "property": "band gap", "method": {"name": "HSE06, without phonons or spin–orbit coupling, but for the values that name the coupling", "program": "dft", "known_error": "In our tests HSE06 closed several narrow gaps, of up to 0.3 eV, and an optical one of 0.75 eV. A zero can also be false where the real crystal has a lower symmetry."}, "notes": ["The calculation keeps the crystal's symmetry, so it could miss a gap that needs orbitals or charges to order, or atoms to pair."], "values": {"band_gap_eV": 0.0, "band_gap_with_spin_orbit_eV": 0.0}, "structure": {"cell": {"a": 8.783, "b": 4.181, "c": 9.567, "beta": 109.5}, "sites": [["Rb", "2e", 0.2159, 0.25, 0.2433], ["Pd", "2e", 0.0979, 0.25, 0.5562], ["Th", "2e", 0.6982, 0.25, 0.1605], ["S", "2e", 0.1116, 0.25, 0.8657], ["S", "2e", 0.5279, 0.25, 0.8499], ["S", "2e", 0.7961, 0.25, 0.4699]], "relaxed_in": "r²SCAN+rVV10", "starting_structure": "a calculated one from the Alexandria database"}, "ground_state": {"method": "r²SCAN+rVV10", "program": "dft", "energy_above_hull_meV_per_atom": 66, "band_gap_eV": 0.0, "band_gap_with_spin_orbit_eV": 0.0, "magnetic_order": "none"}, "notes_on_the_results": {"notes": ["When HSE06 is made self-consistent with spin–orbit coupling, there is still no gap."]}, "run_times": {"this_property": ["HSE06 single point with band energies (12 atoms, 48 k-points, bands at 9 k-points): 32 s on 16 vCPUs (Intel Xeon).", "HSE06 single point (12 atoms, 48 k-points): 15 s on 16 vCPUs (Intel Xeon).", "r²SCAN+SOC single point with band energies (12 atoms, 80 k-points, with a search for the band edges over many further k-points): 33 s on 16 vCPUs (Intel Xeon).", "HSE06+SOC single point (12 atoms, 48 k-points): 2.8 min on 16 vCPUs (Intel Xeon).", "r²SCAN single point (12 atoms, 32 k-points): 10 s on 4 vCPUs (Intel Xeon).", "r²SCAN single point (12 atoms, 280 k-points): 17 s on 16 vCPUs (Intel Xeon).", "r²SCAN single point with band energies (12 atoms, 144 k-points, bands at 216 k-points): 15 s on 16 vCPUs (Intel Xeon).", "Together these used 75 vCPU-minutes."]}}